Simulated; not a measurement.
{"material": "amorphous SiO₂/largely crystalline HfO₂ with an oxide layer of 75% Ca and 25% V", "family": "dipole layers between amorphous silica and largely crystalline hafnia", "design": {"dopant": "Ca", "codopant": "V", "share": 25}, "added_cations_1e14_per_cm2": {"Ca": 5.44, "V": 1.81}, "method": "Learned potentials made this structure. NEP89 quenched the two films, and PET-MAD relaxed them, and then, with every mass set to 25 u, melted the middle of the stack at 5000 K, held it at 3200 K for 4.5 ps, cooled it to 1400 K in 9 ps and then to 100 K, and relaxed it. r²SCAN at 500 eV (PAW, Γ point, dipole correction) then relaxed it for up to 12 steps, towards 0.12 eV/Å. Atoms tagged 0 stayed where the potentials put them, and those tagged 2 moved as one body. The undoped stacks' and crystalline oxides' values were calculated beforehand in the DFT code, with the same PAW files. A threshold shift is the vacuum step of a blank, which is the same stack with a layer of HfO₂, less this stack's.", "check_against_measurements": "This method missed its check: for six elements, differences between mean shifts were 0.32 V off, where 0.25 was allowed and predicting no change gives 0.44. That supports a large change's direction, and not its size. The other quantities are unchecked. No measured shift was compared for Ca. No measured shift was compared for V.", "limits": "There is no silicon channel, gate metal or fixed charge, and the layer was put at the interface by hand. The potentials have no explicit long-range electrostatics. PET-MAD's energies favour large dipoles more than r²SCAN's do, so it probably exaggerates differences between layers. The slab's free faces can set its gap. The melt's height is fixed by an assumed volume for each oxide, which the added thickness mostly repeats.", "note": "This is one small glass. Its step scatters from glass to glass by 0.6 to 1.2 V, depending on the layer, so only the mean of many is a prediction. A state's shares are as the DFT code divides it among the atoms, and another division would give other shares.", "zero_of_the_shifts": "The blank only adds HfO₂ to HfO₂, which should shift nothing, yet its vacuum step lies 0.26 ± 0.05 V from that of the stack with no layer, for an unknown cause. So the zero of these shifts is unsure by about that much, and those from the blank were mostly more negative than the measured ones.", "threshold_shift_of_all_cells_V": {"mean": -0.585, "standard_error": 0.078, "cells": 127, "mean_from_the_stack_with_no_layer": -0.326}, "r2SCAN": {"vacuum_step_hafnia_less_silica_eV": 0.607, "slab_gap_eV": 1.316, "highest_filled_state_shares": {"O": 0.94, "Si": 0.0, "Hf": 0.04, "Ca": 0.02, "V": 0.0}, "lowest_empty_state_shares": {"O": 0.26, "Si": 0.01, "Hf": 0.01, "Ca": 0.0, "V": 0.71}, "threshold_shift_V": -1.661, "largest_force_left_eV_per_angstrom": 0.078, "dopants": {"Ca": {"effective_coordination_number": 4.8, "oxygen_bond_angstrom": 2.33, "share_of_its_oxygens_on_Si": 0.48, "share_of_its_oxygens_on_Hf": 0.56}, "V": {"effective_coordination_number": 4.2, "oxygen_bond_angstrom": 1.741, "share_of_its_oxygens_on_Si": 0.22, "share_of_its_oxygens_on_Hf": 0.44}}, "Si_O_Si_bridges": 43, "oxygens_on_one_Si": 11, "O_O_bonds": 0}, "structure_from_the_learned_potentials": {"cell_angstrom": [10.5, 10.5, 29.0], "elements": "O Si O O O Si Si Si Si O O Si O O Si O O Si O O O Si O O O O O Si Si Si O O O O O Si O Si O Si O O O Si Si O O O Si Si O O Si O Si O O O O O O Si O O Si O O O O O O Si Hf O O Hf O Hf O Hf O O Hf O Hf O O O O O Hf Hf Hf O O Hf O O O Hf O Hf O Hf O O O O Hf Hf Hf Hf O Hf O O O Hf O O O O O Hf O Hf O O O O Hf O O O O Hf O O O O O Hf O O O Ca O O Ca V V Ca Ca O O Ca O Ca O O O O O", "tags": "0001011010000111101011011110001101000101110000011001111010000110010101112222112111222211111122212211222211112211122221122121221111122111212222111111111111111111111", "positions_angstrom": [[9.705, 2.914, 5.306], [5.353, 4.503, 6.717], [2.316, 9.972, 5.831], [6.316, 3.604, 10.57], [0.91, 6.389, 7.646], [0.545, 3.227, 16.648], [4.356, 4.125, 12.982], [0.956, 6.766, 6.047], [0.223, 7.127, 11.022], [6.154, 0.969, 7.912], [7.594, 1.298, 5.744], [10.492, 2.656, 8.456], [0.578, 3.699, 7.361], [7.489, 8.804, 10.132], [6.621, 8.859, 13.472], [1.506, 7.336, 9.968], [1.955, 9.938, 10.348], [9.18, 1.547, 6.083], [5.311, 9.85, 9.908], [6.654, 5.392, 6.337], [1.227, 3.04, 11.601], [5.549, 2.232, 10.997], [1.204, 1.643, 8.834], [2.815, 8.588, 12.405], [10.325, 3.345, 15.149], [7.732, 9.63, 12.525], [1.948, 2.566, 16.232], [7.882, 5.614, 7.343], [3.874, 9.891, 6.367], [2.011, 6.292, 8.832], [0.237, 8.51, 11.885], [6.544, 6.275, 10.049], [5.508, 2.968, 6.2], [0.635, 5.694, 11.716], [10.183, 0.298, 5.733], [0.75, 9.684, 6.296], [4.953, 0.424, 5.665], [7.823, 7.315, 9.643], [9.308, 1.839, 7.681], [1.746, 4.575, 11.252], [10.255, 0.694, 10.505], [3.112, 4.751, 12.086], [0.666, 5.363, 5.224], [6.073, 1.426, 6.347], [3.725, 6.947, 6.53], [9.153, 5.271, 6.498], [5.13, 4.514, 8.338], [2.105, 4.88, 9.656], [10.296, 2.25, 11.135], [10.303, 4.247, 6.04], [4.221, 5.457, 6.072], [9.905, 3.214, 9.857], [0.899, 0.137, 9.34], [0.917, 10.427, 18.872], [6.35, 4.731, 9.442], [3.804, 10.355, 7.931], [1.238, 0.308, 12.85], [2.442, 7.147, 5.594], [4.506, 8.368, 6.292], [0.769, 9.697, 7.929], [0.193, 8.203, 5.83], [6.593, 9.819, 11.132], [4.692, 2.658, 12.294], [7.91, 7.113, 7.993], [4.909, 0.551, 8.881], [6.593, 1.004, 11.23], [7.689, 4.542, 8.564], [4.511, 1.827, 9.791], [3.37, 6.848, 8.126], [9.347, 2.37, 12.423], [9.277, 6.91, 10.296], [1.631, 9.521, 11.976], [0.914, 6.497, 23.337], [0.906, 2.495, 21.769], [0.914, 5.02, 21.953], [4.412, 1.243, 23.35], [8.26, 1.239, 14.789], [4.445, 9.594, 18.974], [2.664, 5.346, 23.77], [0.2, 1.662, 19.488], [6.999, 2.543, 17.163], [8.051, 4.979, 18.436], [6.161, 3.906, 22.243], [6.164, 0.094, 23.776], [0.91, 1.24, 23.349], [7.91, 10.273, 21.955], [8.596, 1.177, 19.445], [2.993, 4.559, 20.185], [2.791, 8.94, 20.14], [4.389, 3.837, 17.726], [6.832, 0.662, 16.189], [4.094, 2.916, 19.417], [7.912, 6.496, 23.34], [4.408, 7.744, 21.762], [0.912, 10.275, 21.948], [1.003, 4.895, 19.343], [2.661, 2.536, 23.724], [7.907, 2.496, 21.764], [5.04, 1.466, 15.769], [7.812, 3.058, 18.981], [6.164, 7.786, 23.717], [7.911, 1.244, 23.348], [4.413, 10.271, 21.961], [2.662, 3.904, 22.248], [1.791, 2.796, 19.105], [3.731, 9.369, 17.175], [3.946, 1.038, 18.963], [9.556, 9.037, 20.145], [6.162, 9.158, 22.245], [9.661, 9.16, 22.234], [7.891, 9.752, 19.096], [5.225, 3.378, 16.021], [5.522, 5.241, 12.924], [4.412, 6.491, 23.345], [2.656, 7.789, 23.715], [9.654, 2.54, 23.726], [7.908, 7.746, 21.755], [0.886, 8.296, 19.46], [9.778, 3.653, 20.083], [9.663, 5.351, 23.767], [4.411, 5.02, 21.954], [10.098, 2.343, 17.644], [9.662, 7.791, 23.705], [4.128, 6.48, 20.052], [4.408, 2.492, 21.764], [2.66, 9.157, 22.24], [2.113, 6.614, 19.211], [0.584, 4.735, 17.342], [7.842, 7.766, 18.352], [6.211, 9.365, 20.175], [7.923, 6.459, 19.801], [9.663, 0.096, 23.765], [6.162, 5.344, 23.768], [6.251, 10.061, 17.768], [4.771, 7.523, 18.607], [8.616, 3.054, 14.193], [2.657, 0.094, 23.768], [6.057, 5.971, 20.275], [7.911, 5.023, 21.952], [0.914, 7.745, 21.751], [6.159, 2.537, 23.719], [9.66, 3.908, 22.249], [6.087, 3.252, 19.963], [3.829, 3.755, 14.455], [6.325, 9.536, 14.895], [3.996, 8.123, 10.737], [10.082, 6.401, 19.593], [8.668, 10.215, 17.149], [1.952, 2.191, 14.06], [10.046, 9.377, 16.444], [6.734, 5.566, 14.308], [5.449, 8.011, 16.566], [9.642, 10.217, 13.573], [6.855, 7.291, 13.807], [5.557, 8.971, 12.187], [2.39, 0.597, 17.179], [0.262, 8.153, 17.487], [9.347, 6.318, 16.959], [6.661, 3.578, 14.441], [8.419, 5.263, 14.516], [0.577, 10.469, 15.689], [9.375, 8.48, 15.203], [5.932, 5.682, 15.78]]}, "structure_after_r2SCAN": {"cell_angstrom": [10.5, 10.5, 29.0], "elements": "O Si O O O Si Si Si Si O O Si O O Si O O Si O O O Si O O O O O Si Si Si O O O O O Si O Si O Si O O O Si Si O O O Si Si O O Si O Si O O O O O O Si O O Si O O O O O O Si Hf O O Hf O Hf O Hf O O Hf O Hf O O O O O Hf Hf Hf O O Hf O O O Hf O Hf O Hf O O O O Hf Hf Hf Hf O Hf O O O Hf O O O O O Hf O Hf O O O O Hf O O O O Hf O O O O O Hf O O O Ca O O Ca V V Ca Ca O O Ca O Ca O O O O O", "tags": "0001011010000111101011011110001101000101110000011001111010000110010101112222112111222211111122212211222211112211122221122121221111122111212222111111111111111111111", "positions_angstrom": [[9.705, 2.914, 5.306], [5.353, 4.503, 6.717], [2.316, 9.972, 5.831], [6.308, 3.552, 10.558], [0.91, 6.389, 7.646], [0.382, 2.814, 16.476], [4.254, 4.076, 12.941], [0.956, 6.766, 6.047], [0.197, 7.105, 11.004], [6.154, 0.969, 7.912], [7.594, 1.298, 5.744], [10.492, 2.656, 8.456], [0.578, 3.699, 7.361], [7.472, 8.819, 10.044], [6.621, 8.6, 13.353], [1.502, 7.323, 9.971], [1.93, 9.929, 10.328], [9.18, 1.547, 6.083], [5.28, 9.834, 9.892], [6.654, 5.392, 6.337], [1.129, 2.999, 11.553], [5.504, 2.198, 10.999], [1.204, 1.643, 8.834], [2.81, 8.623, 12.395], [10.23, 2.978, 14.954], [7.688, 9.503, 12.459], [1.815, 2.201, 16.08], [7.882, 5.614, 7.343], [3.874, 9.891, 6.367], [2.011, 6.292, 8.832], [0.23, 8.478, 11.866], [6.546, 6.254, 10.044], [5.508, 2.968, 6.2], [0.56, 5.655, 11.669], [10.183, 0.298, 5.733], [0.75, 9.684, 6.296], [4.953, 0.424, 5.665], [7.803, 7.313, 9.632], [9.308, 1.839, 7.681], [1.663, 4.531, 11.217], [10.188, 0.657, 10.411], [3.006, 4.712, 12.066], [0.666, 5.363, 5.224], [6.073, 1.426, 6.347], [3.725, 6.947, 6.53], [9.153, 5.271, 6.498], [5.13, 4.514, 8.338], [2.062, 4.865, 9.629], [10.212, 2.198, 11.084], [10.303, 4.247, 6.04], [4.221, 5.457, 6.072], [9.858, 3.209, 9.825], [0.88, 0.135, 9.326], [0.627, 9.956, 18.588], [6.351, 4.708, 9.456], [3.804, 10.355, 7.931], [1.151, 0.304, 12.776], [2.442, 7.147, 5.594], [4.506, 8.368, 6.292], [0.769, 9.697, 7.929], [0.193, 8.203, 5.83], [6.561, 9.756, 11.109], [4.562, 2.616, 12.229], [7.91, 7.113, 7.993], [4.909, 0.551, 8.881], [6.517, 0.948, 11.266], [7.689, 4.542, 8.564], [4.488, 1.822, 9.764], [3.37, 6.848, 8.126], [9.188, 2.265, 12.294], [9.26, 6.915, 10.27], [1.603, 9.512, 11.954], [0.63, 6.03, 23.082], [0.622, 2.028, 21.514], [0.63, 4.553, 21.698], [4.128, 0.776, 23.094], [8.073, 0.997, 14.646], [4.166, 9.186, 18.778], [2.38, 4.879, 23.514], [-0.046, 1.193, 19.256], [6.818, 2.238, 16.965], [7.772, 4.568, 18.245], [5.877, 3.439, 21.988], [5.88, -0.372, 23.52], [0.626, 0.773, 23.094], [7.626, 9.806, 21.7], [8.348, 0.757, 19.19], [2.713, 4.102, 19.95], [2.498, 8.527, 19.885], [4.185, 3.496, 17.56], [6.626, 0.362, 16.014], [3.824, 2.484, 19.203], [7.628, 6.029, 23.084], [4.124, 7.277, 21.506], [0.628, 9.808, 21.692], [0.73, 4.459, 19.163], [2.377, 2.07, 23.468], [7.623, 2.029, 21.508], [4.9, 1.247, 15.489], [7.576, 2.669, 18.862], [5.88, 7.319, 23.462], [7.627, 0.778, 23.092], [4.129, 9.804, 21.705], [2.378, 3.437, 21.992], [1.519, 2.35, 18.897], [3.52, 8.998, 16.954], [3.65, 0.623, 18.733], [9.263, 8.576, 19.888], [5.878, 8.691, 21.99], [9.377, 8.694, 21.978], [7.62, 9.353, 18.868], [5.133, 3.121, 15.911], [5.418, 5.174, 12.83], [4.128, 6.024, 23.089], [2.372, 7.322, 23.459], [9.37, 2.073, 23.47], [7.624, 7.279, 21.499], [0.607, 7.844, 19.216], [9.497, 3.196, 19.834], [9.379, 4.884, 23.512], [4.127, 4.553, 21.699], [9.915, 1.884, 17.394], [9.378, 7.324, 23.449], [3.877, 6.025, 19.794], [4.124, 2.025, 21.509], [2.376, 8.69, 21.984], [1.83, 6.166, 19.005], [0.36, 4.313, 17.167], [7.542, 7.371, 18.068], [5.945, 8.905, 19.925], [7.632, 6.096, 19.555], [9.379, -0.371, 23.51], [5.878, 4.878, 23.512], [5.995, 9.769, 17.578], [4.49, 7.121, 18.38], [8.466, 2.802, 14.088], [2.373, -0.373, 23.513], [5.789, 5.523, 20.024], [7.627, 4.556, 21.697], [0.63, 7.278, 21.496], [5.875, 2.07, 23.463], [9.376, 3.441, 21.993], [5.81, 2.812, 19.756], [3.726, 3.695, 14.405], [6.185, 9.227, 14.751], [3.934, 8.116, 10.7], [9.79, 5.96, 19.343], [8.431, 9.807, 16.93], [1.954, 2.135, 13.932], [9.807, 8.954, 16.252], [6.694, 5.348, 14.197], [5.277, 7.7, 16.395], [9.594, 10.077, 13.536], [6.942, 7.038, 13.604], [5.561, 8.769, 12.072], [2.133, 0.17, 16.948], [-0.001, 7.664, 17.231], [9.102, 5.843, 16.78], [6.514, 3.405, 14.224], [8.36, 4.967, 14.52], [0.366, 10.042, 15.526], [9.141, 8.192, 14.931], [5.884, 5.486, 15.647]]}, "run_times": ["melt and quench of 2 cells with the learned potential PET-MAD, 64 runs (163 atoms): 2,409 to 5,309 s each on 4 vCPUs (AMD EPYC, Intel Xeon).", "r²SCAN relaxation, 127 runs (163 atoms): 123 to 1,104 s each on 16 vCPUs (AMD EPYC, Intel Xeon).", "HSE06 single point, 4 runs (163 atoms): 705 to 958 s each on 16 vCPUs (AMD EPYC, Intel Xeon)."]}